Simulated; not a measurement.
{"formula": "AgSc5Se8", "space_group": "F-43m", "property": "phonon spectrum", "method": {"name": "harmonic phonons by finite displacements in r²SCAN+rVV10", "program": "The DFT code for the forces and phonopy 4.13 for the interpolation, with our own scripts for the force constants and sums", "known_error": "In our tests of r²SCAN on insulators without moments, the highest optical frequency at Γ, without any longitudinal shift, was typically 1.3% from the measured one (91 crystals) and the entropy at 298 K 1.2% (62), with nine in ten within about 6 and 4%, but one soft polar mode was 30% too low."}, "notes": ["The force constants are from frozen waves at 3 distinct wavevectors, on a superlattice that is at least 15 Å across.", "The LO–TO splitting is from Born charges and ε∞ found by perturbation theory with r²SCAN.", "The optical frequencies at Γ are without the shift of the longitudinal modes.", "The sums over the modes are given whether or not the crystal survives to each temperature, and leave out anharmonicity and thermal expansion.", "An instability between the calculated wavevectors could be missed, as could a weak one to a uniform strain.", "The Debye temperature is that of a Debye spectrum with the same mean frequency, and can lie far from the usual one, which rests on the sound waves.", "The dispersion's lines are in the reciprocal axes of the conventional cell, and run from Γ up to the wave that doubles the primitive cell. A point with * is interpolated, which is least sure for the lowest branches, and can make a real mode imaginary. At ζ = 0 the longitudinal modes have their shift for that direction.", "The remaining notes are on the crystal's structure and ground state.", "r²SCAN+rVV10 puts Cu's and Ag's filled d levels too high, so such a compound's gap is typically 0.6 to 1.1 eV too narrow, and can close."], "structure": {"cell": {"a": 11.191}, "sites": [["Ag", "4a", 0, 0, 0], ["Sc", "4c", 0.25, 0.25, 0.25], ["Sc", "16e", 0.63, 0.63, 0.63], ["Se", "16e", 0.3827, 0.3827, 0.3827], ["Se", "16e", 0.8666, 0.8666, 0.8666]], "relaxed_in": "r²SCAN+rVV10", "starting_structure": "a calculated one from the Alexandria database"}, "values": {"has_imaginary_modes": false, "highest_frequency_cm-1": 308, "optical_frequencies_at_gamma_cm-1": [64, 64, 64, 68, 68, 68, 97, 97, 97, 104, 104, 116, 116, 116, 123, 123, 149, 149, 149, 182, 182, 182, 193, 193, 193, 193, 200, 200, 204, 204, 204, 220, 259, 259, 259, 290, 290, 290, 303], "highest_longitudinal_frequency_at_gamma_cm-1": 308, "frequencies_at_zone_boundary_cm-1": {"L": [33, 33, 57, 57, 59, 71, 78, 78, 91, 91, 106, 110, 110, 111, 117, 120, 122, 122, 130, 130, 147, 147, 175, 176, 176, 192, 196, 198, 198, 203, 203, 208, 217, 217, 247, 256, 256, 271, 271, 275, 303, 303], "X": [41, 41, 56, 56, 74, 78, 83, 83, 90, 92, 103, 103, 106, 120, 120, 122, 122, 123, 130, 134, 143, 143, 168, 174, 174, 184, 197, 197, 200, 200, 210, 223, 223, 235, 237, 256, 256, 270, 271, 271, 272, 302]}, "dispersion_cm-1": {"(ζ, 0, 0)": {"ζ = 0": [0, 0, 0, 64, 64, 64, 68, 68, 69, 97, 97, 97, 104, 104, 116, 116, 116, 123, 123, 149, 149, 151, 182, 182, 182, 193, 193, 193, 193, 199, 199, 204, 204, 220, 229, 259, 259, 290, 290, 290, 303, 308], "ζ = 1/2*": [31, 31, 58, 58, 59, 70, 72, 77, 77, 91, 98, 99, 99, 117, 119, 120, 120, 123, 129, 146, 147, 147, 176, 177, 177, 191, 195, 198, 198, 198, 208, 211, 211, 212, 238, 258, 258, 282, 282, 283, 291, 304], "ζ = 1": [41, 41, 56, 56, 74, 78, 83, 83, 90, 92, 103, 103, 106, 120, 120, 122, 122, 123, 130, 134, 143, 143, 168, 174, 174, 184, 197, 197, 200, 200, 210, 223, 223, 235, 237, 256, 256, 270, 271, 271, 272, 302]}, "(ζ, ζ, 0)": {"ζ = 0": [0, 0, 0, 64, 64, 64, 68, 68, 69, 97, 97, 97, 104, 104, 116, 116, 116, 123, 123, 149, 149, 151, 182, 182, 182, 193, 193, 193, 193, 199, 199, 204, 204, 220, 229, 259, 259, 290, 290, 290, 303, 308], "ζ = 1/2*": [32, 45, 55, 59, 65, 69, 77, 78, 88, 89, 95, 106, 112, 112, 120, 122, 122, 126, 128, 135, 142, 148, 173, 175, 175, 192, 194, 198, 202, 202, 207, 208, 216, 217, 242, 257, 258, 270, 274, 280, 294, 302], "ζ = 1": [41, 41, 56, 56, 74, 78, 83, 83, 90, 92, 103, 103, 106, 120, 120, 122, 122, 123, 130, 134, 143, 143, 168, 174, 174, 184, 197, 197, 200, 200, 210, 223, 223, 235, 237, 256, 256, 270, 271, 271, 272, 302]}, "(ζ, ζ, ζ)": {"ζ = 0": [0, 0, 0, 64, 64, 64, 68, 68, 69, 97, 97, 97, 104, 104, 116, 116, 116, 123, 123, 149, 149, 151, 182, 182, 182, 193, 193, 193, 193, 199, 199, 204, 204, 220, 229, 259, 259, 290, 290, 290, 303, 308], "ζ = 1/4*": [22, 22, 57, 60, 60, 61, 74, 74, 75, 91, 91, 103, 109, 109, 118, 120, 120, 125, 125, 142, 149, 149, 178, 178, 178, 193, 195, 198, 198, 202, 202, 207, 207, 212, 238, 258, 258, 281, 281, 286, 299, 307], "ζ = 1/2": [33, 33, 57, 57, 59, 71, 78, 78, 91, 91, 106, 110, 110, 111, 117, 120, 122, 122, 130, 130, 147, 147, 175, 176, 176, 192, 196, 198, 198, 203, 203, 208, 217, 217, 247, 256, 256, 271, 271, 275, 303, 303]}}, "density_of_states": {"bin_width_cm-1": 20, "percent_of_modes": [0, 3, 6, 10, 6, 10, 12, 5, 7, 8, 11, 3, 6, 6, 3, 2]}, "mean_frequency_cm-1": 159, "mean_frequency_by_element_cm-1": {"Ag": 89, "Sc": 202, "Se": 140}, "debye_temperature_of_the_mean_frequency_K": 304, "widest_gap_cm-1": 17, "branch_groups": [{"branches": 22, "range_cm-1": [0, 151], "kinetic_energy_percent": {"Se": 72, "Sc": 16, "Ag": 12}}, {"branches": 13, "range_cm-1": [168, 247], "kinetic_energy_percent": {"Se": 48, "Sc": 48}}, {"branches": 7, "range_cm-1": [256, 308], "kinetic_energy_percent": {"Sc": 75, "Se": 25}}], "zero_point_energy_meV_per_atom": 29.5, "vibrational_free_energy_meV_per_atom": {"50 K": 29, "100 K": 24, "200 K": 3, "298 K": -29, "600 K": -170, "1000 K": -416}, "vibrational_entropy_J_per_K_mol_atoms": {"50 K": 4.6, "100 K": 13.0, "200 K": 26.6, "298 K": 35.7, "600 K": 52.6, "1000 K": 65.3}, "isochoric_heat_capacity_J_per_K_mol_atoms": {"50 K": 8.2, "100 K": 16.4, "200 K": 22.0, "298 K": 23.5, "600 K": 24.6, "1000 K": 24.8}, "isochoric_specific_heat_at_298_K_J_per_g_K": 0.342, "mean_on_site_force_constant_N_per_m": {"Ag": 64, "Sc": 123, "Se": 109}, "rms_displacement_along_one_axis_at_298_K_Å": {"Ag": 0.131, "Sc": 0.11, "Se": 0.108}, "rms_displacement_along_one_axis_at_0_K_Å": {"Ag": 0.047, "Sc": 0.05, "Se": 0.044}}, "ground_state": {"method": "r²SCAN+rVV10", "program": "dft", "energy_above_hull_meV_per_atom": 58, "magnetic_order": "none"}, "notes_on_the_results": {"notes": ["The zone's boundary is listed only where a wave doubles the cell. The softest mode there has 61% of its kinetic energy on Se, 21% on Sc and 17% on Ag, and moves the atoms mostly across the wavevector."]}, "run_times": {"this_property": ["r²SCAN+rVV10 single point (14 atoms, 4×4×4 k-mesh): 12 s on 4 vCPUs (AMD EPYC).", "r²SCAN+rVV10 single point, 24 runs: from 14 s (14 atoms, 4×4×4 k-mesh) to 37 s (28 atoms, 32 k-points) on 16 vCPUs (AMD EPYC), summing to 10 min.", "r²SCAN DFPT permittivity and Born charges with their ground state (14 atoms, 4×4×4 k-mesh, further k-points of its own for the field's response): 14 s on 16 vCPUs (AMD EPYC).", "phonopy, phonon spectrum and thermal properties from given force constants (14 atoms): 3 s on 4 vCPUs (Intel Xeon).", "phonopy, phonon density of states from given force constants (14 atoms): 2 s on 4 vCPUs (Intel Xeon).", "phonopy, phonon dispersion from given force constants (14 atoms): 2 s on 4 vCPUs (Intel Xeon).", "Together these used 2.8 vCPU-hours."]}}